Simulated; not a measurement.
{"formula": "Cu2SnF8", "space_group": "C2/m", "property": "magnetic ground state among collinear orders", "method": {"name": "r²SCAN", "program": "dft", "known_error": "On insulators without a U in our tests, it told rightly whether a magnet has a net moment or is an antiferromagnet in 124 of 135, missed measured ordered moments by 0.4 μB on average, and gave an order to 9 of 22 that really have none. Its competing phases and elements may have used one too. Put on one zero, their energies agreed within 0.13 meV per atom in nine of ten, but about one magnetic run in fifty ended in another state."}, "notes": ["The moments are spins alone, and a site's is that within a sphere whose radius is about 0.4 of its atom's shortest bond.", "A label such as F1 counts that element's sites, in the structure's order.", "The values with spin–orbit coupling rest on a further run, with no atom moved and the spins started along c. All the others leave it out."], "caution": "Some of these results are doubtful; see the notes after them.", "structure": {"cell": {"a": 8.856, "b": 6.785, "c": 4.556, "beta": 92.6}, "sites": [["Cu", "4i", 0.3836, 0, 0.7397], ["Sn", "2a", 0, 0, 0], ["F", "4i", 0.1692, 0, 0.7283], ["F", "4i", 0.4079, 0, 0.2524], ["F", "8j", 0.1105, 0.2051, 0.2284]], "relaxed_in": "r²SCAN", "starting_structure": "a calculated one from the Alexandria database"}, "values": {"magnetic_order": "antiferromagnetic", "kind_of_order_is_decided_in_this_method": true, "net_moment_μB_per_formula_unit": 0.0, "site_moments_μB": {"Cu": [0.77, -0.77], "F1": [0.03, -0.03], "F2": [0.1, -0.1]}, "with_spin_orbit": {"sizes_of_spin_moments_μB": {"Cu": 0.77}}, "without_it_on_the_same_k_points": {"sizes_of_spin_moments_μB": {"Cu": 0.77}}, "list_of_orders": [{"order": "the ground state's order (spins opposed in none of the Cu–Cu pairs at 3.07 Å, none at 4.56 Å and all at 4.63 Å)", "energy_meV_per_magnetic_atom": -1.6}, {"order": "spins opposed in none of the Cu–Cu pairs at 3.07 Å, none at 4.56 Å and half at 4.63 Å", "energy_meV_per_magnetic_atom": -1.4}, {"order": "parallel spins", "energy_meV_per_magnetic_atom": 0}, {"order": "spins opposed in all of the Cu–Cu pairs at 3.07 Å, none at 4.56 Å and half at 4.63 Å", "energy_meV_per_magnetic_atom": 0.2}, {"order": "spins opposed in half of the Cu–Cu pairs at 3.07 Å, all at 4.56 Å and none at 4.63 Å", "energy_meV_per_magnetic_atom": 0.6}]}, "ground_state": {"method": "r²SCAN", "program": "dft", "energy_above_hull_meV_per_atom": 49}, "notes_on_the_results": {"notes": ["By their coarse meshes of k-points, the list's energies can be several meV off.", "Spins are parallel out to 4.56 Å, and opposed in all of the Cu–Cu pairs at 4.63 Å and in all at 4.82 Å. The spins form alternating (010) layers, 3.4 Å apart. The pairs that F bridges at over 140° are Cu–F–Cu at 4.56 Å (169°), all parallel.", "This is the lowest state found from 13 collinear starts. The list's distances and energies, per Cu, are from rougher runs with fewer k-points, on the structure relaxed from parallel spins. With the full k-points, and relaxed only where that promised a gain, this state lies 1.6 meV per Cu below parallel spins. Relaxing this order promised next to no gain, so its structure is the one to which the parallel start relaxed. The list leaves out further states, from +0.2 up.", "Without a U, the gap in r²SCAN of a compound with moments on an open d shell can be several times too narrow."]}}